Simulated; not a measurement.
{"formula": "WMo3Se8", "space_group": "P-6m2", "property": "Seebeck coefficient against doping and temperature", "of": {"carriers": "holes"}, "method": {"name": "Boltzmann equation at a constant relaxation time, on r²SCAN's bands with spin–orbit coupling and without rVV10", "program": "The DFT code and BoltzTraP2 26.3.1", "known_error": "In our tests on 18 doped crystals with gaps under 1 eV in r²SCAN, it missed 76 measured coefficients by 24 μV/K in the median, and nine in ten by under 100. Our checks add no k-points between the lines that a note describes, so a value can occasionally be off by several times what they show, above all where many bands cross near an edge, as in a supercell."}, "notes": ["Each mass is that of one parabolic band with as many holes and the same conductivity or Seebeck coefficient. Those are of the holes alone, and count the undoped crystal's own among them.", "While one sign of carrier conducts, the coefficient depends on how the relaxation time changes with energy, and not on its length. The second set of values has scattering in proportion to the density of states, which in doped crystals missed measurements by more, nearly always falling short, and sometimes had the wrong sign.", "Doping only moves the Fermi level in the static crystal's bands, which is crude at 10²¹ per cm³. Phonon drag and polarons are left out, and whether the crystal can be so doped or so heated isn't calculated."], "caution": "Some of these results are doubtful; see the notes after them.", "structure": {"cell": {"a": 3.304, "c": 26.215}, "sites": [["W", "1a", 0, 0, 0], ["Mo", "1b", 0, 0, 0.5], ["Mo", "2h", "1/3", "2/3", 0.2502], ["Se", "2g", 0, 0, 0.187], ["Se", "2g", 0, 0, 0.3135], ["Se", "2h", "1/3", "2/3", 0.0635], ["Se", "2h", "1/3", "2/3", 0.4368]], "relaxed_in": "r²SCAN+rVV10", "starting_structure": "an ordered model of a disordered alloy, made by putting other elements into a structure from the Materials Project or the Crystallography Open Database and relaxing it with the learned potential PET-OMat"}, "values": {"net_doping_per_cm3": [1e+18, 1e+19, 1e+20, 1e+21], "seebeck_coefficient_microvolt_per_K": {"300 K": [507, 310, 127, 39], "600 K": [588, 391, 199, 74], "900 K": [377, 441, 253, 108]}, "seebeck_coefficient_with_scattering_by_density_of_states_microvolt_per_K": {"300 K": [474, 280, 102, 2], "600 K": [548, 350, 157, 16], "900 K": [499, 389, 196, 34]}, "seebeck_coefficient_by_axis_microvolt_per_K": {"a": {"300 K": [509, 312, 125, 34], "600 K": [586, 389, 196, 70], "900 K": [400, 438, 249, 106]}, "c": {"300 K": [440, 253, 228, null], "600 K": [656, 463, 281, null], "900 K": [null, null, null, null]}}, "conductivity_over_relaxation_time_1e18_per_ohm_m_s": {"300 K": [0.026, 0.26, 2.7, 25], "600 K": [0.027, 0.27, 2.7, 25], "900 K": [0.04, 0.27, 2.7, 24]}, "conductivity_over_relaxation_time_by_axis_1e18_per_ohm_m_s": {"a": {"300 K": [0.038, 0.38, 4.0, 35], "600 K": [0.039, 0.39, 4.0, 34], "900 K": [0.055, 0.38, 3.8, 33]}, "c": {"300 K": [0.0023, 0.02, 0.14, null], "600 K": [0.0026, 0.026, 0.3, null], "900 K": [null, null, null, null]}}, "undoped_seebeck_coefficient_microvolt_per_K": {"600 K": -139, "900 K": -62}, "undoped_seebeck_coefficient_with_scattering_by_density_of_states_microvolt_per_K": {"600 K": 401, "900 K": 340}, "undoped_seebeck_coefficient_by_axis_microvolt_per_K": {"a": {"600 K": -57, "900 K": -16}, "c": {"600 K": -769, "900 K": null}}, "undoped_conductivity_over_relaxation_time_1e18_per_ohm_m_s": {"600 K": 0.00073, "900 K": 0.029}, "undoped_conductivity_over_relaxation_time_by_axis_1e18_per_ohm_m_s": {"a": {"600 K": 0.00096, "900 K": 0.04}, "c": {"600 K": 0.00025, "900 K": null}}, "undoped_carriers_of_each_sign_per_cm3": {"600 K": 1.2e+16, "900 K": 5.5e+17}, "fermi_level_below_the_valence_band_top_eV": {"300 K": [-0.09, -0.02, 0.06, 0.34], "600 K": [-0.23, -0.1, 0.04, 0.32], "900 K": [-0.37, -0.21, -0.01, 0.3]}, "conductivity_mass_in_electron_masses": {"300 K": [1.1, 1.1, 1.0, 1.1], "600 K": [1.0, 1.0, 1.0, 1.1], "900 K": [1.1, 1.1, 1.1, 1.2]}, "seebeck_mass_in_electron_masses": {"300 K": [1.1, 1.1, 1.0, 1.3], "600 K": [1.0, 1.0, 1.0, 1.3], "900 K": [1.1, 1.1, 1.1, 1.3]}, "highest_power_factor_over_relaxation_time_1e10_W_per_m_K2_s": {"300 K": 4.5, "600 K": 14, "900 K": 28}, "doping_at_that_power_factor_per_cm3": {"300 K": 8e+19, "600 K": 1e+21, "900 K": 1e+21}, "seebeck_coefficient_at_that_power_factor_microvolt_per_K": {"300 K": 141, "600 K": 74, "900 K": 108}, "with_a_coefficient_of_at_least_100_microvolt_per_K": {"highest_power_factor_over_relaxation_time_1e10_W_per_m_K2_s": {"600 K": 12}, "doping_at_that_power_factor_per_cm3": {"600 K": 2e+20}, "seebeck_coefficient_at_that_power_factor_microvolt_per_K": {"600 K": 135}}, "gap_of_these_bands_eV": 0.96}, "ground_state": {"method": "r²SCAN+rVV10", "program": "dft", "energy_above_hull_meV_per_atom": 0, "magnetic_order": "none"}, "notes_on_the_results": {"notes": ["The undoped crystal's own electrons and holes change the coefficient by 10 μV/K or more up to 10¹⁸ per cm³ at 900 K, and the second set's often at heavier doping and lower temperature too. Those values hang on the gap, and on giving electrons and holes the same relaxation time. r²SCAN usually makes a gap too narrow.", "The bands have a gap of 0.96 eV, against a gap of 1.00 eV without spin–orbit coupling.", "The sums count the calculated bands' states within 1.2 eV of the band edges, with BoltzTraP2's limit on the Fermi function's argument (fd._FD_XMAX) set to 60. For the second set, our script finds the mean squared velocity at each energy in bins of 0.005 meV, on up to eight randomly shifted k-meshes.", "BoltzTraP2 interpolated the bands from 207 k-points that symmetry leaves distinct, and misses further points near the edges by about 2 meV. The crystal's lattice planes lie up to 26.2 Å apart, so each k-point near a band edge was put on a line of 16 across the zone, at right angles to those planes. As a check, the sums were repeated with lines of half as many, and with a Fourier series that is smoother from one line to the next, each time with other random shifts. That changes the given tables of Seebeck coefficients and conductivities by 5% or less, with a coefficient's size taken as at least 86 μV/K and at most 500. Any that it changes by over 5%, or doesn't give, is null, as is an axis's coefficient wherever its conductivity is. So is any mass or power factor that rests on one, or itself changes by over 10%, or whose best doping isn't settled.", "The undoped values hang on the gap, and the coefficient above all on the assumption that electrons and holes have the same relaxation time. At 600 and 900 K the two sets disagree even in its sign, so the bands alone don't settle it. At 600 K they hold only for a perfect crystal, since a real one's defects can outnumber so few carriers. At 300 K so few carriers cross the gap that they aren't given.", "The values without an axis are for grains of all orientations side by side. It can conduct under 5% as well along c as it does at best, so the coefficient there is of little use, and a few carriers of the other sign can set it.", "The highest power factor is sought among the dopings of 10¹⁷ to 10²¹ per cm³ that give the coefficient the carriers' own sign, and leave the Fermi level within 0.5 eV of the gap. At 600 and 900 K it is still rising at one of those limits. At 600 K its coefficient is under 100 μV/K in size, so the carriers' own conduction of heat would leave a poor thermoelectric.", "The remaining notes are on the crystal's structure and ground state.", "At its size, the gap in r²SCAN+rVV10 is typically 20 to 40% too narrow, by our tests, and can be under half the real one."]}, "run_times": {"this_property": ["r²SCAN single point, 2 runs (12 atoms): 9 s (49 k-points) and 25 s (242 k-points) on 4 vCPUs (AMD EPYC).", "r²SCAN single point with band energies, 2 runs (12 atoms, 49 k-points): 15 s (bands at 18 k-points) and 27 s (bands at 47 k-points) on 4 vCPUs (AMD EPYC).", "r²SCAN+SOC single point with band energies, 3 runs (12 atoms, 49 k-points): from 24 s (bands at 32 k-points) to 5.0 min (bands at 157 k-points) on 16 vCPUs, summing to 6.2 min.", "BoltzTraP2, band interpolation and Boltzmann transport, 3 runs (12 atoms, 26 bands): from 24 s (115 irreducible k-points) to 77 s (207 irreducible k-points) on 4 vCPUs (AMD EPYC), summing to 2.9 min.", "Together these used 1.9 vCPU-hours."]}}